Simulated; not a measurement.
{"formula": "FePd6Ga", "space_group": "P4/mmm", "property": "magnetic ground state among collinear orders", "method": {"name": "r²SCAN", "program": "dft", "known_error": "On metals of V to Ni other than oxides and halides in our tests, it told rightly whether a magnet has a net moment or is an antiferromagnet in 82 of 96, made strong magnets' net moments 14% too large on average, and gave moments to 13 of 22 that have no magnetic order. Its competing phases and elements may have used any of our builds. Put on one zero, their energies agreed within 0.13 meV per atom in nine of ten, but about one magnetic run in fifty ended in another state."}, "notes": ["The moments are spins alone, and a site's is that within a sphere whose radius is about 0.4 of its atom's shortest bond.", "A label such as Pd1 counts that element's sites, in the structure's order.", "Moments that are too large can reverse the polarisation's sign, as they do in iron.", "r²SCAN puts the magnetic metals Cr, Fe and Co too low in energy beside many of their compounds, so one that has been made can seem unstable, most of all where that element is among its competing phases.", "In our tests r²SCAN made most magnetic metals' net moments too large, a few by over half. A weak moment can be several times too large, and even a large one may not be real."], "caution": "Some of these results are doubtful; see the notes after them.", "values": {"magnetic_order": "ferromagnetic", "kind_of_order_is_decided_in_this_method": true, "net_moment_μB_per_formula_unit": 4.74, "magnetisation_T": 0.48, "site_moments_μB": {"Fe": 3.58, "Pd1": 0.31, "Pd2": 0.14, "Pd3": 0.23}, "spin_polarisation_at_fermi_level_percent": -25, "list_of_orders": [{"order": "parallel spins", "energy_meV_per_magnetic_atom": 0}, {"order": "spins opposed in none of the Fe–Fe pairs at 3.89 Å and half at 7.69 Å", "energy_meV_per_magnetic_atom": 15.2}, {"order": "spins opposed in none of the Fe–Fe pairs at 3.89 Å and all at 7.69 Å", "energy_meV_per_magnetic_atom": 31}, {"order": "spins opposed in half of the Fe–Fe pairs at 3.89 Å and none at 7.69 Å", "energy_meV_per_magnetic_atom": 54}, {"order": "spins opposed in all of the Fe–Fe pairs at 3.89 Å and all at 7.69 Å", "energy_meV_per_magnetic_atom": 93}]}, "structure": {"cell": {"a": 3.887, "c": 7.687}, "sites": [["Fe", "1a", 0, 0, 0], ["Pd", "1c", 0.5, 0.5, 0], ["Pd", "1d", 0.5, 0.5, 0.5], ["Pd", "4i", 0, 0.5, 0.2475], ["Ga", "1b", 0, 0, 0.5]], "relaxed_in": "r²SCAN", "starting_structure": "a calculated one from the Alexandria database"}, "ground_state": {"method": "r²SCAN", "program": "dft", "energy_above_hull_meV_per_atom": 35}, "notes_on_the_results": {"notes": ["By their coarse meshes of k-points, the list's energies can be several meV off.", "The polarisation is averaged over about 0.1 eV, and is negative since it favours the minority spin.", "This is the lowest state found from nine collinear starts. The list's distances and energies, per Fe, are from rougher runs with fewer k-points, on the structure relaxed from parallel spins. With the full k-points, and relaxed only where that promised a gain, the best other state of short period (spins opposed in none of the pairs at 3.89 Å and all at 7.69 Å) lies 31 meV per Fe higher. An order that turns over less often, as with two layers up and two down, or unevenly, as with one spin in four, lies closer to parallel spins, at +12.7 meV per Fe with the full k-points, but isn't counted as the best other state. The list leaves out further states, from +58 up."]}}